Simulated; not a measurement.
{"formula": "Cs2AmCl6", "space_group": "I4/mmm", "property": "relaxed structure and formation energy", "method": {"name": "r²SCAN+rVV10", "program": "dft", "known_error": "On compounds of Pa to Cm in our tests, with or without rVV10, it missed over 50 measured formation enthalpies by 0.07 to 0.08 eV per atom and 147 volumes by 2.2% on average."}, "notes": ["DFT took every step of the relaxation. No distortion of lower symmetry was looked for, except any that an order of spins or orbitals brings, so the crystal may be unstable against one.", "The hull is built from a list of measured and predicted phases of these elements, in the same method. Most of those were relaxed by a learned potential and then loosely by DFT, which in a few left the potential's cell as it was.", "In our tests the cohesive energies of Th to Cm missed by up to 1 eV per atom.", "The density takes Am's mass number as 243.", "A label such as Cl1 counts that element's sites, in the structure's order.", "The formation energy is relative to bcc Cs, double hcp Am (antiferromagnetic in r²SCAN+rVV10, unlike the real metal) and Cl₂ molecules.", "Nearly all the compounds of Am from which the hull is built are copies of like elements' compounds, so a missing competing phase is likelier than usual.", "A partly filled 5f shell has several states in r²SCAN, and a calculation can end in one that is up to 0.1 eV per atom above the lowest, with another gap and another ranking of the magnetic orders. An order of the 5f electrons can distort a crystal far more here than it really does: in our tests it strained a cubic one by 3.5%. In our tests against measurement, r²SCAN bound trivalent americium too weakly, by about 0.8 eV for each Am atom, and tetravalent by 0.4. So it can make americium divalent where it really isn't.", "The moments on americium are the spins alone, without the orbital moment, which opposes the spin and is usually as large or larger. The real moments on americium, and their order, may be quite different, or they may vanish.", "Americium has no stable isotope, so this crystal is radioactive.", "r²SCAN+rVV10 can choose the wrong magnetic order, or give one to a crystal that really has none."], "caution": "Some of these results are doubtful; see the notes after them.", "values": {"formation_energy_eV_per_atom": -2.217, "energy_above_hull_meV_per_atom": 0, "cohesive_energy_eV_per_atom": 3.56, "band_gap_eV": 0.48, "gap_is_direct": false, "least_direct_gap_eV": 0.65, "density_g_per_cm3": 4.21, "volume_Å3_per_atom": 31.66, "magnetic_order": "ferromagnetic", "kind_of_order_is_decided_in_this_method": false, "net_moment_μB_per_formula_unit": 5.0, "formation_energy_with_spin_orbit_eV_per_atom": -2.254, "band_gap_with_spin_orbit_eV": 0.47, "dimensions_of_bonding": 3, "is_polar": false, "nearest_neighbours_Å": {"Am–Cl": 2.57, "Cs–Cl": 3.66}, "neighbours": {"Cs": "12 Cl (4 at 3.66 and 8 at 3.71 Å) [CsCl₁₂ cuboctahedron]", "Am": "6 Cl (4 at 2.57 and 2 at 2.63 Å) [AmCl₆ octahedron]", "Cl1": "1 Am at 2.63 Å and 4 Cs at 3.66 Å", "Cl2": "1 Am at 2.57 Å and 4 Cs at 3.71 Å"}, "lowest_mixture_of_other_formulas": [{"formula": "Cs2AmCl5", "space_group": "Pnma", "share_of_atoms": 0.593, "formation_energy_eV_per_atom": -2.434, "structure_is_by_analogy": true}, {"formula": "CsCl3", "space_group": "Pnma", "share_of_atoms": 0.222, "formation_energy_eV_per_atom": -1.332, "structure_is_by_analogy": true}, {"formula": "CsAm2Cl7", "space_group": "Pnma", "share_of_atoms": 0.185, "formation_energy_eV_per_atom": -2.43, "structure_is_by_analogy": true}], "energy_above_that_mixture_meV_per_atom": -28}, "structure": {"cell": {"a": 7.316, "c": 10.645}, "sites": [["Cs", "4d", 0, 0.5, 0.25], ["Am", "2a", 0, 0, 0], ["Cl", "4e", 0, 0, 0.2475], ["Cl", "8h", 0.2485, 0.2485, 0]], "relaxed_in": "r²SCAN+rVV10", "before_relaxation": {"source": "a guess, made by putting other elements into another crystal's structure, with its cell estimated from like compounds, by learned potentials and a fit to DFT's volumes", "space_group": "C2/m", "cell": {"a": 12.89, "b": 7.44, "c": 7.484, "beta": 125.37}, "sites": [["Cs", "4i", 0.249, 0, 0.7501], ["Am", "2a", 0, 0, 0], ["Cl", "4i", 0.2431, 0, 0.229], ["Cl", "8j", 0.0058, 0.2433, 0.247]]}}, "notes_on_the_results": {"notes": ["The values with spin–orbit coupling rest on a further run, with no atom moved and the spins started at right angles to c. All the others leave it out. With Pa to Cm we haven't tested the coupling's effect on the formation energy against measurement, and it can differ much between functionals and between programs.", "Opposed spins lay about as low or lower in the rougher runs, and that order may not have been relaxed in the structure by which parallel spins then gained, so the kind of order isn't decided.", "The crystal's relaxation began in space group C2/m with 9 atoms in the primitive cell, and didn't keep that symmetry, though it ended within 0.03 Å of some that it had lacked.", "Another structure of this formula, one built by analogy with a form of Rb₂PuCl₆, in space group P6_3mc, lies 2 meV per atom below the crystal, which counts as a tie, and has nearly the same volume.", "The starting and relaxed structures are both distorted forms of one more symmetric crystal, but about different axes of it. So the two cells' axes are turned against each other, and their lengths and sites can't be compared one by one. The given structure, and any values by direction, are those of one domain of that distortion. A mixture of domains, or warmth, could average the distortion out.", "The band gap is indirect, from Γ to the zone-boundary point k = (0.5, 0.5, 0). Both edges of the gap belong to the majority spin. The least direct gap within one spin lies at the zone-boundary point k = (0.5, 0.5, 0). r²SCAN puts the filled 5f levels of americium too high and the empty ones too low, so the real gap may be much wider than r²SCAN's, as it was by 1.5 to 2 eV in our tests of three dioxides. Here k is in the reciprocal axes of the conventional cell.", "Spin–orbit coupling changes the gap by at most a third, and on average narrows the direct gaps by under a third of the least one, so the bands are taken not to be inverted by it."]}, "run_times": {"relaxation_and_ground_state": ["r²SCAN+rVV10 single point, 2 runs (9 atoms, spin-polarised): 37 s (4×4×4 k-mesh, light settings) and 94 s (3×3×3 k-mesh) on 4 vCPUs (Intel Xeon).", "r²SCAN+rVV10 single point, 7 runs (spin-polarised): from 10 s (9 atoms, 72 k-points, light settings) to 59 s (9 atoms, 192 k-points) on 16 vCPUs, summing to 3.9 min.", "r²SCAN+rVV10 relaxation, 7 runs (spin-polarised): from 47 s (9 atoms, 5×5×5 k-mesh, 2 steps) to 7.9 min (18 atoms, 36 k-points, 14 steps) on 16 vCPUs, summing to 23 min.", "r²SCAN+rVV10 single point with band energies, 3 runs (9 atoms, spin-polarised): from 35 s (48 k-points, bands at 18 k-points) to 61 s (5×5×5 k-mesh, bands at 245 k-points) on 16 vCPUs (Intel Xeon), summing to 2.4 min.", "r²SCAN+rVV10+SOC single point with band energies, 2 runs (9 atoms, 48 k-points): 73 s (bands at 18 k-points) and 6.4 min (with a search for the band edges over many further k-points) on 16 vCPUs.", "Together these used 10 vCPU-hours."]}}